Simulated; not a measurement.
{"formula": "La2Ag3InAl4", "space_group": "P-4m2", "property": "orbital make-up of the electronic states", "method": {"name": "r²SCAN, with Löwdin's projections of the states", "program": "our DFT code", "known_error": "In our tests on 61 crystals, our DFT code and VASP agreed within 0.05 eV on a centre and 1 point on a share nine times in ten, but another choice of orbitals often changes a share by 10 to 60% of itself, and typically moves a centre by 0.1 eV, or by 0.3 for an early metal's d and 0.7 for a metal's p."}, "notes": ["Our DFT code projects the states on free atoms' orbitals, made orthogonal by Löwdin's method, and our own script averages over energy, so counts and shares are approximate.", "A shell's centre is the mean energy of the middle 80% of its filled states, over all its element's atoms, and its marks are the means around their 10% and 90% points. Its count includes its share of the bonds, so a formally empty shell has one too.", "Energies are from the Fermi level, and states are counted down to −12 eV, or −17 for La 5d, In 5s, In 5p and Al 3p. A shell may have gaps between its marks, so its centre is a mean and needn't be a level. Weight in a distant band can pull a mark far out, and the centre too.", "Densities of states are of both spins, and are converged to about 5%, except beside narrow peaks and in dips. Those at the Fermi level are averaged over about 0.1 eV, so beside a steep edge they take in its tail.", "The rest of the states lies in shells that aren't named, such as most elements' outer s, or in no orbital, as between the atoms. Most metals' empty p shells aren't projected on, so their neighbours' counts and shares take in part of that weight.", "The d shell of La is wide enough to take in part of the neighbours' states, so its weight in the filled states and at the Fermi level can be too high.", "The f shell of La is empty in the free atom, so its count is mixed in from other states, and its weight in the filled states and at the Fermi level depends much on the projection.", "These states are calculated without spin–orbit coupling, which would split In 5p."], "structure": {"cell": {"a": 4.457, "c": 10.999}, "sites": [["La", "2g", 0, 0.5, 0.2557], ["Ag", "1a", 0, 0, 0], ["Ag", "2g", 0, 0.5, 0.6253], ["In", "1b", 0.5, 0.5, 0], ["Al", "1c", 0.5, 0.5, 0.5], ["Al", "1d", 0, 0, 0.5], ["Al", "2g", 0, 0.5, 0.8552]], "relaxed_in": "r²SCAN", "starting_structure": "a calculated one from the Alexandria database"}, "values": {"filled_shells": {"La 5d": {"electrons_per_atom": 2.2, "centre_eV": -1.91, "lower_mark_eV": -5.9, "upper_mark_eV": -0.2}, "La 4f": {"electrons_per_atom": 0.1, "centre_eV": -1.54, "lower_mark_eV": -5.1, "upper_mark_eV": -0.2}, "Ag 4d": {"electrons_per_atom": 9.7, "centre_eV": -5.52, "lower_mark_eV": -6.3, "upper_mark_eV": -4.5}, "In 5s": {"electrons_per_atom": 1.0, "centre_eV": -6.34, "lower_mark_eV": -8.4, "upper_mark_eV": -2.6}, "In 5p": {"electrons_per_atom": 2.3, "centre_eV": -3.1, "lower_mark_eV": -6.6, "upper_mark_eV": -0.8}, "Al 3p": {"electrons_per_atom": 2.3, "centre_eV": -2.52, "lower_mark_eV": -6.4, "upper_mark_eV": -0.5}}, "states_at_the_fermi_level_per_eV_per_atom": 0.38, "mean_states_per_eV_per_atom_in_ranges_from_the_fermi_level": {"−1.5 to 0 eV": 0.55, "−0.3 to 0 eV": 0.46, "0 to 0.3 eV": 0.39, "0 to 1.5 eV": 0.33}, "shares_at_the_fermi_level_percent": {"La 5d": 41, "Al 3p": 33, "In 5p": 5, "Ag 4d": 5, "La 4f": 4, "In 5s": 1, "the rest": 11}, "states_at_the_fermi_level_per_eV_per_atom_of_its_element": {"La 5d": 0.79, "La 4f": 0.073, "Ag 4d": 0.061, "In 5s": 0.022, "In 5p": 0.2, "Al 3p": 0.32}}, "ground_state": {"method": "r²SCAN", "program": "our DFT code", "energy_above_hull_meV_per_atom": 28, "magnetic_order": "none"}, "notes_on_the_results": {"notes": ["Within 1.5 eV of the Fermi level the density of states, per eV and atom and averaged over about 0.1 eV, is highest (0.72) at −0.85 eV. It stays above half of that from −2.23 to +0.33 eV, which reaches beyond those 1.5 eV. Within 1.5 eV of the Fermi level it is lowest (0.23) at +1.25 eV."]}, "run_times": {"this_property": ["Our DFT code, r²SCAN single point with density of states (10 atoms, 256 k-points, 1,350-point k-mesh for the density of states): 28 s on 16 vCPUs (AMD EPYC)."]}}